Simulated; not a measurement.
{"formula": "CeGe2O6", "space_group": "C2/c", "property": "electric field gradients and quadrupole couplings", "method": {"name": "r²SCAN", "program": "dft", "known_error": "In our tests on 74 crystals, 83 quadrupole couplings of various elements lay typically 10% from the measured ones, and within 25% four times in five, though small ones can be far off."}, "notes": ["The gradients are for atoms at rest. Vzz is the tensor's principal value of largest size. A coupling is the size of eQVzz/h, for the isotope's tabulated quadrupole moment Q (Stone, IAEA, INDC(NDS)-0833, 2021). A site's number counts its element's sites in the structure's order.", "Spin–orbit coupling is left out, which can move the gradients at and beside Ce. In our tests it moved some heavy elements' by next to nothing, and Bi's in Bi₂Se₃ by over half.", "The remaining notes are on the crystal's structure and ground state.", "The gap in r²SCAN is typically 20 to 30% too narrow, by our tests."], "structure": {"cell": {"a": 10.496, "b": 9.821, "c": 5.689, "beta": 108.33}, "sites": [["Ce", "4e", 0, 0.124, 0.25], ["Ge", "8f", 0.2007, 0.4235, 0.2384], ["O", "8f", 0.1229, 0.0579, 0.6447], ["O", "8f", 0.1339, 0.4859, 0.4639], ["O", "8f", 0.1501, 0.2544, 0.1993]], "relaxed_in": "r²SCAN", "starting_structure": "a calculated one from the Alexandria database"}, "values": {"sites": {"Ce": {"Vzz_1e21_V_per_m2": -10.3, "asymmetry": 0.52}, "Ge": {"Vzz_1e21_V_per_m2": 4.29, "asymmetry": 0.52, "isotope": "73Ge", "quadrupole_coupling_size_MHz": 20.3, "highest_NQR_line_MHz": 3.32}, "O1": {"Vzz_1e21_V_per_m2": 8.26, "asymmetry": 0.33, "Vzz_axis": "towards a neighbouring Ge", "isotope": "17O", "quadrupole_coupling_size_MHz": 5.11, "highest_NQR_line_MHz": 1.5}, "O2": {"Vzz_1e21_V_per_m2": 12.7, "asymmetry": 0.49, "Vzz_axis": "at 21° to its shortest bond (to Ge)", "isotope": "17O", "quadrupole_coupling_size_MHz": 7.83, "highest_NQR_line_MHz": 2.25}, "O3": {"Vzz_1e21_V_per_m2": 8.63, "asymmetry": 0.11, "Vzz_axis": "towards a neighbouring Ge", "isotope": "17O", "quadrupole_coupling_size_MHz": 5.34, "highest_NQR_line_MHz": 1.6}}}, "ground_state": {"method": "r²SCAN", "program": "dft", "energy_above_hull_meV_per_atom": 112, "magnetic_order": "none"}, "notes_on_the_results": {"notes": ["By Löwdin's projections, O1's p orbital along the axis of Vzz holds 1.53 electrons, and the two across it 1.71 each on average; O2's p orbital along the axis of Vzz holds 1.48 electrons, and the two across it 1.80 each on average; O3's p orbital along the axis of Vzz holds 1.50 electrons, and the two across it 1.72 each on average. These counts move charge from anions to cations, so they compare only between sites with like neighbours, and to about 0.03 electron. In our tests such counts followed large changes of a gradient, but not always those of about 10%."]}, "run_times": {"this_property": ["r²SCAN single point with electric field gradients (18 atoms, 144 k-points): 24 s on 16 vCPUs (Intel Xeon).", "r²SCAN single point (18 atoms, 144 k-points): 30 s on 16 vCPUs (Intel Xeon).", "Together these used 14 vCPU-minutes."]}}